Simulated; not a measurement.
{"formula": "C10H14MnN4O8", "space_group": "P-1", "property": "effective masses", "method": {"name": "r²SCAN+rVV10 without spin–orbit coupling or phonons, as the bare bands' conductivity masses, averaged over each edge's carriers at 300 K", "program": "The DFT code and BoltzTraP2 26.3.1"}, "notes": ["A carrier's mass is the harmonic mean over directions.", "The distance to the next band is the least at one k-point, among the states within 0.1 eV of the edge.", "A density-of-states mass is that of one band with both spins which would hold as many carriers.", "The moments are held in their order, which a real crystal may have lost at 300 K. Another order, even of nearly the same energy, can halve or double a heavy mass.", "Values are capped at 50 mₑ. A heavier mass is only rough, and the interpolation's noise can make it far too light.", "Coordinates of k are in the reciprocal axes of the conventional cell.", "The remaining notes are on the crystal's structure and ground state.", "Without a U, the gap in r²SCAN+rVV10 of a compound with moments on an open d shell can be several times too narrow.", "r²SCAN+rVV10 can choose the wrong magnetic order, or give one to a crystal that really has none."], "caution": "Some of these results are doubtful; see the notes after them.", "structure": {"cell": {"a": 5.195, "b": 7.111, "c": 9.653, "alpha": 81.31, "beta": 91.03, "gamma": 73.63}, "sites": [["Mn", "1a", 0, 0, 0], ["C", "2i", 0.1079, 0.1717, 0.7178], ["C", "2i", 0.1625, 0.6894, 0.2584], ["C", "2i", 0.2906, 0.5173, 0.3516], ["C", "2i", 0.3604, 0.5271, 0.8061], ["C", "2i", 0.4634, 0.5953, 0.6825], ["O", "2i", 0.1812, 0.205, 0.0877], ["O", "2i", 0.2108, 0.2119, 0.6047], ["O", "2i", 0.2123, 0.0287, 0.8145], ["O", "2i", 0.2663, 0.0343, 0.3627], ["N", "2i", 0.2714, 0.7445, 0.1408], ["N", "2i", 0.4909, 0.3608, 0.8915], ["H", "2i", 0.1683, 0.6071, 0.8405], ["H", "2i", 0.1982, 0.4738, 0.446], ["H", "2i", 0.2312, 0.1, 0.4446], ["H", "2i", 0.2505, 0.1517, 0.1856], ["H", "2i", 0.319, 0.249, 0.034], ["H", "2i", 0.3513, 0.7327, 0.6167], ["H", "2i", 0.4534, 0.9499, 0.3769]], "relaxed_in": "r²SCAN+rVV10", "starting_structure": "a measured one from the Crystallography Open Database"}, "values": {"electron_mass_mₑ": 3.2, "electron_masses_by_direction_mₑ": {"at 16° from the normal to the ab plane": 1.7, "at 20° from the normal to the bc plane": 4.4, "along b": 7.0}, "electron_density_of_states_mass_mₑ": 2.4, "effective_density_of_conduction_states_at_300_K_per_cm3": 9.2e+19, "conduction_bottom_at": "zone-boundary point k = (0, 0, 0.5)", "distance_to_the_next_conduction_band_of_its_spin_eV": 0.02, "distance_to_the_conduction_bottom_of_the_other_spin_eV": 0.06, "hole_mass_mₑ": 19, "hole_masses_by_direction_mₑ": {"along [01−1]": 6.8, "at 2° from the normal to the bc plane": "over 50", "at 17° from [011]": "over 50"}, "hole_density_of_states_mass_mₑ": 10, "effective_density_of_valence_states_at_300_K_per_cm3": 8.4e+20, "valence_top_at": "zone-boundary point k = (0.5, 0.5, 0.5)", "distance_to_the_next_valence_band_of_its_spin_eV": 0.15, "distance_to_the_valence_top_of_the_other_spin_eV": 2.55}, "ground_state": {"method": "r²SCAN+rVV10", "program": "dft", "energy_above_hull_meV_per_atom": 215, "magnetic_order": "ferromagnetic", "kind_of_order_is_decided_in_this_method": false}, "notes_on_the_results": {"notes": ["Holes, whose edge lies at the zone-boundary point k = (0.5, 0.5, 0.5): 6.83 mₑ along [01−1], 140 at 2° from the normal to the bc plane and 800 at 17° from [011], with a harmonic mean of 19.4. Their density-of-states mass, that of one band with both spins which would hold as many carriers as all their valleys do, is 10.4 mₑ. At the edge's own wavevector, the next band of its spin lies 0.30 eV lower. Among the states within 0.1 eV of the edge, that vertical distance falls to about 0.15 eV. The other spin's edge lies about 2.55 eV lower.", "The gap of these bands, 0.88 eV, is well under HSE06's, 2.58, so their edges may be other states than the real ones, or have other shapes.", "The remaining notes are on the crystal's structure and ground state.", "Its volume ends 5% smaller than in the measured structure from which it began. The calculation leaves out thermal and zero-point expansion.", "The magnetic order is undecided, since the lowest states are too close to rank with confidence.", "The gap depends on the order: in r²SCAN+rVV10 and on the same k-points, another state, with opposed spins and no net moment, has a gap that is 0.07 eV wider."], "on_the_method": {"known_error": "We have no test on magnets or on crystals of molecules or on bands as narrow as its electrons' and holes', whose masses depend strongly on the functional, and whose real carriers often hop as small polarons."}}, "run_times": {"this_property": ["r²SCAN+rVV10 single point with band energies, 5 runs (37 atoms, 120 k-points, spin-polarised): from 33 s (bands at 82 k-points) to 2.0 min (bands at 320 k-points) on 16 vCPUs, summing to 6.0 min.", "BoltzTraP2, band interpolation and Boltzmann transport (37 atoms, 6 bands, 537 irreducible k-points): 9 s on 4 vCPUs (Intel Xeon).", "Together these used 96 vCPU-minutes."]}}